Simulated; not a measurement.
{"formula": "Cr2Pd9Zn", "space_group": "P4/mmm", "property": "Bader charges", "method": {"name": "r²SCAN, with Bader's analysis of the density", "program": "our DFT code", "known_error": "In our tests on over 100 crystals, our DFT code's and VASP's mean charges of an element differed by 0.01 e in the median, and by about 0.3 e at most, in perchlorates, where our DFT code's match a calculation with all the electrons."}, "notes": ["Sites are numbered by element in the order of the structure's list, and are given only where an element's atoms differ by 0.05 e or more.", "A Bader charge is not an oxidation state: in a salt it's usually smaller, and in an alloy it also counts how the atoms share the space.", "Our own script averages the atoms' charges, and gives any maximum of the density on a bond between two like atoms of a non-metal or metalloid to those atoms.", "Electrons between the atoms, as in an electride, count as an atom's unless the density has a maximum there.", "The remaining notes are on the crystal's structure and ground state.", "r²SCAN puts the magnetic metals Cr, Fe and Co too low in energy beside many of their compounds, so one that has been made can seem unstable, most of all where that element is among its competing phases.", "r²SCAN can give a metal moments that are too large, or that the real one lacks, and can choose the wrong order."], "structure": {"cell": {"a": 3.885, "c": 11.661}, "sites": [["Cr", "2g", 0, 0, 0.3318], ["Pd", "1c", 0.5, 0.5, 0], ["Pd", "2e", 0, 0.5, 0.5], ["Pd", "2h", 0.5, 0.5, 0.3332], ["Pd", "4i", 0, 0.5, 0.1659], ["Zn", "1a", 0, 0, 0]], "relaxed_in": "r²SCAN", "starting_structure": "a calculated one from the Alexandria database"}, "values": {"mean_charges_e": {"Cr": 1.03, "Pd": -0.29, "Zn": 0.57}, "charges_of_unlike_sites_e": {"Pd1": -0.19, "Pd2": -0.34, "Pd3": -0.34, "Pd4": -0.27}, "mean_basin_volumes_Å3": {"Cr": 10.7, "Pd": 15.9, "Zn": 11.2}}, "ground_state": {"method": "r²SCAN", "program": "our DFT code", "energy_above_hull_meV_per_atom": 11, "magnetic_order": "antiferromagnetic"}, "run_times": {"this_property": ["Our DFT code, r²SCAN single point with Bader charges (24 atoms, 243 k-points, spin-polarised): 56 s on 16 vCPUs (AMD EPYC)."]}}